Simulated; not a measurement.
{"formula": "TiCoPt", "space_group": "Cmcm", "property": "magnetic ordering temperature, exchange couplings and magnons", "method": {"name": "r²SCAN linear response, with a classical Monte Carlo", "program": "The DFT code and UppASD 6.0.2"}, "notes": ["The spins are turned slightly, with all the electrons free to relax, and the energy is mapped on E = −Σ J e·e over pairs of unit vectors, so a positive J favours parallel spins.", "The model leaves out anisotropy, which can hold a collinear order against a small gain.", "The Curie–Weiss temperature is much rougher than an ordering temperature, and can have the wrong sign where couplings compete.", "A coupling's neighbours are the number of such pairs that an atom of its first site has, on average.", "The values leave out spin–orbit coupling.", "The remaining notes are on the crystal's structure and ground state.", "r²SCAN puts the magnetic metals Cr, Fe and Co too low in energy beside many of their compounds, so one that has been made can seem unstable, most of all where that element is among its competing phases.", "r²SCAN can give a metal moments that are too large, or that the real one lacks, and can choose the wrong order."], "caution": "Some of these results are doubtful; see the notes after them.", "values": {"neel_temperature_K": null, "mean_field_temperature_K": null, "curie_weiss_temperature_K": 111, "model_keeps_the_order": false, "magnon_bandwidth_meV": null, "mean_spins_with_what_they_induce_μB": {"Co": 0.9}, "chief_couplings": [{"pair": "Co–Co", "distance_Å": 2.69, "neighbours": 4, "spins": "parallel", "J_meV": 10.9}, {"pair": "Co–Co", "distance_Å": 3.72, "neighbours": 2, "spins": "parallel", "J_meV": -0.8}, {"pair": "Co–Co", "distance_Å": 3.88, "neighbours": 2, "spins": "parallel", "J_meV": 1.7}, {"pair": "Co–Co", "distance_Å": 6.0, "neighbours": 2, "spins": "opposed", "J_meV": -1.6}, {"pair": "Co–Co", "distance_Å": 6.0, "neighbours": 4, "spins": "opposed", "J_meV": -1.2}, {"pair": "Co–Co", "distance_Å": 6.06, "neighbours": 2, "spins": "opposed", "J_meV": -4.1}, {"pair": "Co–Co", "distance_Å": 7.15, "neighbours": 8, "spins": "opposed", "J_meV": 1.1}, {"pair": "Co–Co", "distance_Å": 7.45, "neighbours": 2, "spins": "parallel", "J_meV": -5.6}, {"pair": "Co–Co", "distance_Å": 7.77, "neighbours": 2, "spins": "parallel", "J_meV": -3.4}]}, "structure": {"cell": {"a": 3.725, "b": 11.405, "c": 3.883}, "sites": [["Ti", "4c", 0, 0.1049, 0.25], ["Co", "4c", 0, 0.7485, 0.25], ["Pt", "4c", 0, 0.4129, 0.25]], "relaxed_in": "r²SCAN", "starting_structure": "a calculated one from the Alexandria database"}, "ground_state": {"method": "r²SCAN", "program": "dft", "energy_above_hull_meV_per_atom": 59, "magnetic_order": "antiferromagnetic"}, "notes_on_the_results": {"notes": ["In this calculation it is a metal. The moment on Ti (0.40 μB) counts as induced, and not as a spin. Induced moments are by Hirshfeld's partitioning.", "All of one atom's couplings add up to: Co +48.3 meV. In such a sum each counts as positive where it favours this order. The model fades them out between 12 and 24 Å, and each sum is of the faded ones, though the chief couplings are given whole. In the model, parallel spins lie 9.8 meV per spin above this order, with the structure held.", "Cooled in UppASD, the model ends in a spiral or canted state, 4.0 meV per spin below this order. That gain is 14.3% of the cooled state's energy. In that state the Co–Co pairs at 2.69 Å that are parallel in this order have a mean cosine of +0.77, and the Co–Co pairs at 7.77 Å that are parallel in this order have a mean cosine of −0.94.", "In a classical Monte Carlo (UppASD) the cooled state orders at 150 K, against 218 K in mean field. Since that state isn't the collinear order that was calculated, neither of its temperatures is given as a value. Couplings from small turns may not hold so far from the calculated order, so they suggest only that turning some spins would lower it. Moments this small change their size as they turn, which the model leaves out, so the temperatures may be wrong by a factor of two or more.", "The response is on a k-mesh of 702 points, with a smearing of 0.1 eV.", "A metal's distant couplings converge slowly. In our test on 142 metals of up to 16 atoms, by the force theorem, a k-mesh 1.5 times as fine, with the couplings faded out by 36 Å, changed the mean-field temperature by a median 1%. It changed those stiffnesses and magnon speeds that we would give as values by a median 3%, and one in ten by over 14%, and it reversed the order's stability against small turns in 9 of the metals."]}, "run_times": {"this_property": ["r²SCAN single point (12 atoms, 100 k-points, spin-polarised, light settings): 8 s on 4 vCPUs (AMD EPYC).", "r²SCAN single point with exchange couplings (12 atoms, 702 k-points, spin-polarised): 36 min on 16 vCPUs (Intel Xeon).", "UppASD, classical Heisenberg Monte Carlo temperature scan with the model's ground state (4 spins and 2,768 couplings per cell, supercells of some thousands of spins): 7.9 min on 4 vCPUs (Intel Xeon).", "Together these used 10 vCPU-hours."]}}